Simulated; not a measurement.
{"formula": "KEr(SO4)2", "space_group": "P2_1/c", "property": "phonon spectrum", "method": {"name": "harmonic phonons by finite displacements in r²SCAN", "program": "Our DFT code for the forces and phonopy 4.13 for the interpolation, with our own scripts for the force constants and sums", "known_error": "In our tests of r²SCAN on insulators without moments, the highest optical frequency at Γ, without any longitudinal shift, was typically 1.3% from the measured one (91 crystals) and the entropy at 298 K 1.2% (62), with nine in ten within about 6 and 4%, but one soft polar mode was 30% too low."}, "notes": ["The force constants are from frozen waves at 8 distinct wavevectors, on a superlattice that is at least 10 Å across.", "The LO–TO splitting is from Born charges and ε∞ found by perturbation theory in our DFT code with r²SCAN.", "The optical frequencies at Γ are without the shift of the longitudinal modes.", "The sums over the modes are given whether or not the crystal survives to each temperature, and leave out anharmonicity and thermal expansion.", "The sums also lack the part of the 4f electrons that are held in the core.", "An instability between the calculated wavevectors could be missed, as could a weak one to a uniform strain.", "The Debye temperature is that of a Debye spectrum with the same mean frequency, and can lie far from the usual one, which rests on the sound waves.", "The dispersion's lines are in the reciprocal axes of the conventional cell, and run from Γ up to the wave that doubles the primitive cell. A point with * is interpolated, which is least sure for the lowest branches, and can make a real mode imaginary. At ζ = 0 the longitudinal modes have their shift for that direction. Only the lowest and the highest modes are listed, and … stands for the rest.", "Wavevectors q are in the reciprocal axes of the conventional cell.", "Our tests of these vibrations against measurement had no crystal with a partly filled 4f shell in the core.", "The remaining notes are on the crystal's structure and ground state.", "Er is calculated as trivalent, with its 4f electrons held in the core, so their moment and levels are left out. Its PAW file is pslibrary's, regenerated with an added f projector that was set by agreement with VASP.", "The gap in r²SCAN is usually too narrow, but the 4f levels that are left out, above all Pr's and Tb's, can really lie inside a wide gap, and make the real one narrower still."], "caution": "The crystal's structure or ground state is in some doubt; see the notes after the results.", "structure": {"cell": {"a": 5.424, "b": 13.317, "c": 10.005, "beta": 119.7}, "sites": [["K", "4e", 0.08, 0.087, 0.3345], ["Er", "4e", 0.4115, 0.65, 0.6941], ["S", "4e", 0.1418, 0.6619, 0.8942], ["S", "4e", 0.3279, 0.1158, 0.0765], ["O", "4e", 0.0255, 0.0973, 0.9669], ["O", "4e", 0.0835, 0.7326, 0.7691], ["O", "4e", 0.1147, 0.1014, 0.6426], ["O", "4e", 0.2425, 0.7099, 0.0442], ["O", "4e", 0.3664, 0.5931, 0.9018], ["O", "4e", 0.3556, 0.2137, 0.1517], ["O", "4e", 0.4381, 0.0353, 0.1933], ["O", "4e", 0.4894, 0.1175, 0.9934]], "relaxed_in": "r²SCAN", "starting_structure": "a calculated one from the Materials Project"}, "values": {"has_imaginary_modes": false, "highest_frequency_cm-1": 1268, "optical_frequencies_at_gamma_cm-1": [48, 54, 58, 58, 69, 70, 75, 76, 79, 85, 88, 90, 93, 96, 98, 98, 103, 103, 105, 108, 111, 114, 119, 122, 129, 131, 134, 136, 147, 151, 153, 154, 154, 161, 163, 164, 173, 174, 179, 185, 190, 191, 191, 193, 197, 198, 201, 202, 204, 204, 209, 211, 212, 217, 219, 220, 221, 222, 228, 231, 235, 235, 243, 245, 251, 254, 258, 264, 272, 426, 427, 440, 440, 443, 444, 449, 452, 452, 459, 462, 464, 485, 485, 487, 487, 589, 593, 594, 594, 600, 600, 601, 604, 609, 613, 613, 615, 623, 626, 628, 628, 630, 630, 631, 631, 659, 661, 662, 665, 996, 999, 999, 1000, 1039, 1039, 1043, 1045, 1067, 1068, 1077, 1078, 1104, 1105, 1109, 1110, 1113, 1114, 1117, 1118, 1120, 1121, 1128, 1153, 1159, 1159, 1170, 1170, 1194, 1196, 1257, 1261], "highest_longitudinal_frequency_at_gamma_cm-1": 1268, "frequencies_at_zone_boundary_cm-1": {"q = (0, 1/2, 0)": [29, 29, 35, 35, 57, 57, 65, 65, 69, 69, 82, 82, 85, 85, 88, 88, 93, 93, 99, 99, 106, 106, 113, 113, 115, 115, 126, 126, 133, 133, 147, 147, 152, 152, 158, 158, 160, 160, 166, 166, 182, 182, 187, 187, 193, 193, 199, 199, 202, 202, 204, 204, 208, 208, 212, 212, 214, 214, 223, 223, 229, 229, 238, 238, 245, 245, 248, 248, 256, 256, 268, 268, 427, 427, 440, 440, 443, 443, 450, 450, 456, 456, 463, 463, 485, 485, 487, 487, 592, 592, 594, 594, 601, 601, 604, 604, 611, 611, 616, 616, 626, 626, 629, 629, 630, 630, 631, 631, 660, 660, 664, 664, 998, 998, 1000, 1000, 1039, 1039, 1044, 1044, 1068, 1068, 1077, 1077, 1105, 1105, 1110, 1110, 1113, 1113, 1118, 1118, 1124, 1124, 1153, 1153, 1170, 1170, 1176, 1176, 1208, 1208, 1262, 1262], "q = (0, 0, 1/2)": [44, 44, 54, 54, 55, 55, 61, 61, 76, 76, 76, 76, 86, 86, 92, 92, 96, 96, 102, 102, 103, 103, 110, 110, 117, 117, 130, 130, 138, 138, 140, 140, 146, 146, 154, 154, 162, 162, 166, 166, 174, 174, 187, 187, 191, 191, 196, 196, 200, 200, 207, 207, 210, 210, 215, 215, 216, 216, 219, 219, 228, 228, 240, 240, 242, 242, 244, 244, 268, 268, 271, 271, 436, 436, 438, 438, 445, 445, 447, 447, 449, 449, 463, 463, 486, 486, 486, 486, 593, 593, 597, 597, 600, 600, 602, 602, 612, 612, 615, 615, 624, 624, 628, 628, 630, 630, 631, 631, 664, 664, 667, 667, 998, 998, 1000, 1000, 1039, 1039, 1044, 1044, 1068, 1068, 1079, 1079, 1105, 1105, 1111, 1111, 1115, 1115, 1118, 1118, 1132, 1132, 1135, 1135, 1151, 1151, 1182, 1182, 1233, 1233, 1264, 1264], "q = (0, 1/2, 1/2)": [47, 47, 48, 48, 53, 53, 63, 63, 75, 75, 81, 81, 90, 90, 93, 93, 95, 95, 97, 97, 103, 103, 110, 110, 124, 124, 126, 126, 139, 139, 141, 141, 145, 145, 153, 153, 157, 157, 166, 166, 176, 176, 184, 184, 191, 191, 193, 193, 203, 203, 203, 203, 206, 206, 217, 217, 217, 217, 224, 224, 232, 232, 238, 238, 243, 243, 247, 247, 265, 265, 268, 268, 436, 436, 438, 438, 445, 445, 446, 446, 449, 449, 463, 463, 486, 486, 487, 487, 593, 593, 597, 597, 601, 601, 601, 601, 614, 614, 614, 614, 624, 624, 629, 629, 630, 630, 630, 630, 664, 664, 666, 666, 998, 998, 999, 999, 1039, 1039, 1044, 1044, 1068, 1068, 1078, 1078, 1105, 1105, 1111, 1111, 1114, 1114, 1119, 1119, 1132, 1132, 1135, 1135, 1153, 1153, 1179, 1179, 1238, 1238, 1258, 1258], "q = (1/2, 0, 0)": [54, 59, 65, 67, 70, 77, 77, 78, 80, 80, 90, 90, 91, 99, 99, 100, 109, 112, 112, 117, 118, 124, 124, 126, 136, 138, 139, 140, 141, 146, 148, 150, 154, 155, 156, 161, 161, 165, 166, 169, 169, 171, 174, 177, 177, 183, 185, 191, 195, 197, 198, 200, 201, 206, 207, 215, 217, 217, 219, 222, 225, 227, 231, 231, 244, 253, 258, 258, 258, 263, 264, 268, 432, 436, 436, 437, 439, 440, 443, 445, 457, 460, 461, 463, 485, 487, 490, 492, 591, 592, 593, 596, 601, 602, 606, 607, 609, 610, 612, 613, 621, 622, 624, 625, 635, 636, 636, 637, 658, 661, 661, 664, 994, 996, 996, 997, 1039, 1039, 1040, 1041, 1078, 1078, 1083, 1090, 1109, 1113, 1114, 1116, 1118, 1121, 1126, 1129, 1130, 1133, 1135, 1136, 1166, 1171, 1174, 1175, 1218, 1224, 1243, 1243], "q = (1/2, 1/2, 0)": [62, 62, 65, 65, 74, 74, 77, 77, 82, 82, 86, 86, 99, 99, 100, 100, 109, 109, 115, 115, 118, 118, 126, 126, 132, 132, 143, 143, 145, 145, 148, 148, 154, 154, 159, 159, 163, 163, 166, 166, 171, 171, 174, 174, 185, 185, 189, 189, 194, 194, 195, 195, 202, 202, 209, 209, 217, 217, 224, 224, 227, 227, 233, 233, 248, 248, 258, 258, 260, 260, 266, 266, 433, 433, 438, 438, 439, 439, 443, 443, 460, 460, 462, 462, 486, 486, 491, 491, 591, 591, 595, 595, 602, 602, 608, 608, 610, 610, 612, 612, 621, 621, 625, 625, 636, 636, 637, 637, 659, 659, 663, 663, 995, 995, 997, 997, 1040, 1040, 1040, 1040, 1078, 1078, 1088, 1088, 1108, 1108, 1113, 1113, 1123, 1123, 1125, 1125, 1134, 1134, 1135, 1135, 1168, 1168, 1174, 1174, 1221, 1221, 1243, 1243], "q = (1/2, 1/2, 1/2)": [66, 66, 70, 70, 72, 72, 75, 75, 83, 83, 86, 86, 97, 97, 98, 98, 103, 103, 105, 105, 110, 110, 123, 123, 134, 134, 137, 137, 145, 145, 146, 146, 154, 154, 159, 159, 161, 161, 169, 169, 173, 173, 178, 178, 188, 188, 189, 189, 196, 196, 201, 201, 209, 209, 211, 211, 218, 218, 220, 220, 231, 231, 236, 236, 249, 249, 260, 260, 260, 260, 264, 264, 428, 428, 430, 430, 446, 446, 449, 449, 460, 460, 462, 462, 488, 488, 490, 490, 591, 591, 592, 592, 604, 604, 605, 605, 609, 609, 610, 610, 622, 622, 624, 624, 636, 636, 636, 636, 660, 660, 662, 662, 995, 995, 996, 996, 1040, 1040, 1040, 1040, 1080, 1080, 1084, 1084, 1108, 1108, 1112, 1112, 1120, 1120, 1124, 1124, 1128, 1128, 1131, 1131, 1173, 1173, 1177, 1177, 1233, 1233, 1237, 1237], "q = (1/2, 0, 1/2)": [67, 67, 70, 70, 73, 73, 75, 75, 79, 79, 86, 86, 90, 90, 99, 99, 102, 102, 107, 107, 115, 115, 120, 120, 133, 133, 138, 138, 147, 147, 147, 147, 152, 152, 156, 156, 163, 163, 171, 171, 172, 172, 178, 178, 185, 185, 191, 191, 194, 194, 205, 205, 211, 211, 214, 214, 218, 218, 220, 220, 227, 227, 233, 233, 249, 249, 258, 258, 262, 262, 264, 264, 428, 428, 430, 430, 446, 446, 450, 450, 459, 459, 464, 464, 488, 488, 490, 490, 590, 590, 593, 593, 603, 603, 606, 606, 608, 608, 611, 611, 621, 621, 625, 625, 636, 636, 637, 637, 660, 660, 662, 662, 995, 995, 997, 997, 1039, 1039, 1040, 1040, 1078, 1078, 1084, 1084, 1110, 1110, 1112, 1112, 1120, 1120, 1124, 1124, 1130, 1130, 1131, 1131, 1169, 1169, 1179, 1179, 1233, 1233, 1237, 1237]}, "dispersion_cm-1": {"(ζ, 0, 0)": {"ζ = 0": [0, 0, 0, 48, 54, 58, 58, 69, 70, 76, 77, 79, 88, 89, 90, 93, 96, "…", 1188, 1194, 1226, 1257, 1261], "ζ = 1/4*": [37, 48, 59, 62, 64, 64, 72, 76, 80, 82, 84, 85, 88, 93, 94, "…", 1184, 1208, 1221, 1246, 1255], "ζ = 1/2": [54, 59, 65, 67, 70, 77, 77, 78, 80, 80, 90, 90, 91, 99, 99, "…", 1175, 1218, 1224, 1243, 1243]}, "(0, ζ, 0)": {"ζ = 0": [0, 0, 0, 48, 54, 58, 60, 69, 70, 75, 76, 79, 85, 88, 90, 93, 96, "…", 1194, 1196, 1212, 1257, 1268], "ζ = 1/4*": [15, 18, 29, 44, 48, 59, 63, 68, 69, 75, 80, 81, 84, 87, 88, "…", 1185, 1203, 1211, 1259, 1266], "ζ = 1/2": [29, 29, 35, 35, 57, 57, 65, 65, 69, 69, 82, 82, 85, 85, 88, 88, 93, 93, 99, 99, 106, 106, 113, 113, 115, 115, 126, 126, 133, 133, "…", 1153, 1153, 1170, 1170, 1176, 1176, 1208, 1208, 1262, 1262]}, "(0, 0, ζ)": {"ζ = 0": [0, 0, 0, 48, 54, 58, 58, 69, 70, 76, 79, 84, 87, 88, 90, 93, 96, "…", 1190, 1194, 1257, 1261, 1264], "ζ = 1/4*": [25, 26, 36, 52, 54, 61, 65, 65, 72, 74, 78, 81, 85, 88, 89, "…", 1189, 1208, 1249, 1263, 1264], "ζ = 1/2": [44, 44, 54, 54, 55, 55, 61, 61, 76, 76, 77, 77, 86, 86, 92, 92, 96, 96, 102, 102, 103, 103, 110, 110, 117, 117, 130, 130, 138, 138, "…", 1135, 1135, 1151, 1151, 1182, 1182, 1233, 1233, 1264, 1264]}}, "density_of_states": {"bin_width_cm-1": 100, "percent_of_modes": [12, 23, 15, 0, 11, 3, 14, 0, 0, 3, 6, 11, 3]}, "mean_frequency_cm-1": 480, "mean_frequency_by_element_cm-1": {"K": 115, "Er": 130, "S": 699, "O": 515}, "debye_temperature_of_the_mean_frequency_K": 921, "widest_gap_cm-1": 323, "branch_groups": [{"branches": 72, "range_cm-1": [0, 284], "kinetic_energy_percent": {"O": 56, "K": 17, "Er": 17, "S": 11}}, {"branches": 12, "range_cm-1": [425, 465], "kinetic_energy_percent": {"O": 99}}, {"branches": 4, "range_cm-1": [485, 492], "kinetic_energy_percent": {"O": 99}}, {"branches": 20, "range_cm-1": [589, 639], "kinetic_energy_percent": {"O": 76, "S": 24}}, {"branches": 4, "range_cm-1": [658, 671], "kinetic_energy_percent": {"O": 78, "S": 22}}, {"branches": 4, "range_cm-1": [994, 1001], "kinetic_energy_percent": {"O": 96}}, {"branches": 4, "range_cm-1": [1039, 1045], "kinetic_energy_percent": {"O": 98}}, {"branches": 4, "range_cm-1": [1067, 1090], "kinetic_energy_percent": {"O": 57, "S": 43}}, {"branches": 20, "range_cm-1": [1104, 1268], "kinetic_energy_percent": {"O": 58, "S": 42}}], "zero_point_energy_meV_per_atom": 89.3, "vibrational_free_energy_meV_per_atom": {"50 K": 89, "100 K": 87, "200 K": 77, "298 K": 60, "600 K": -24, "1000 K": -186}, "vibrational_entropy_J_per_K_mol_atoms": {"50 K": 1.9, "100 K": 6.0, "200 K": 13.6, "298 K": 19.5, "600 K": 32.9, "1000 K": 44.4}, "isochoric_heat_capacity_J_per_K_mol_atoms": {"50 K": 3.8, "100 K": 8.4, "200 K": 13.4, "298 K": 16.5, "600 K": 21.4, "1000 K": 23.5}, "isochoric_specific_heat_at_298_K_J_per_g_K": 0.497, "mean_on_site_force_constant_N_per_m": {"K": 37, "Er": 227, "S": 1260, "O": 372}, "rms_displacement_along_one_axis_at_298_K_Å": {"K": 0.152, "Er": 0.079, "S": 0.079, "O": 0.111}, "rms_displacement_along_one_axis_at_0_K_Å": {"K": 0.067, "Er": 0.032, "S": 0.041, "O": 0.062}, "rms_displacement_by_axis_at_298_K_Å": {"K": {"a": 0.157, "b": 0.114, "c": 0.17}, "Er": {"a": 0.077, "b": 0.083, "c": 0.079}, "S": {"a": 0.08, "b": 0.079, "c": 0.081}, "O": {"a": 0.115, "b": 0.105, "c": 0.116}}}, "ground_state": {"method": "r²SCAN", "program": "our DFT code", "energy_above_hull_meV_per_atom": 0, "magnetic_order_without_4f_moments": "none"}, "notes_on_the_results": {"notes": ["The zone's boundary is listed only where a wave doubles the cell. The softest mode there has 41% of its kinetic energy on Er, 35% on O and 15% on S, and moves the atoms mostly along c. O moves furthest.", "The remaining notes are on the crystal's structure and ground state.", "Learned potentials relaxed some other structures of this formula and put them higher, and DFT didn't calculate them, so one may still be lower."]}, "run_times": {"this_property": ["Our DFT code, r²SCAN single point, 329 runs: from 14 s (48 atoms, 32 k-points) to 2.6 min (96 atoms, 16 k-points) on 16 vCPUs, summing to 6.2 h.", "Our DFT code, r²SCAN DFPT permittivity and Born charges with their ground state (48 atoms, 24 k-points): 9.8 min on 16 vCPUs (Intel Xeon).", "phonopy, phonon spectrum and thermal properties from given force constants (48 atoms): 20 s on 4 vCPUs (AMD EPYC).", "phonopy, phonon density of states from given force constants (48 atoms): 6 s on 4 vCPUs (AMD EPYC).", "phonopy, phonon dispersion from given force constants (48 atoms): 3 s on 4 vCPUs (AMD EPYC).", "Together these used 102 vCPU-hours."]}}